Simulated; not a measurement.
{"formula": "CuIrS2", "space_group": "P2/m", "property": "refractive index and optical absorption", "method": {"name": "r²SCAN by independent particles, moved to HSE06's gap, without excitons, local fields, phonons or spin–orbit coupling", "program": "dft", "known_error": "In our tests on 54 crystals with direct gaps over 1.2 eV, it missed the refractive index measured below the gap by 3% on average, while Abbe numbers were about a quarter too high, and absorption near the edge was often only half the measured."}, "notes": ["The onsets share the error of HSE06's gap. In our tests on nine compounds of Pd, Pt or Ir without moments, none an oxide, fluoride or chloride, HSE06 missed the measured gap by 0.3 eV on average, either way.", "Coordinates of k are in the reciprocal axes of the conventional cell.", "The remaining notes are on the crystal's structure and ground state.", "r²SCAN puts Cu's and Ag's filled d levels too high, so such a compound's gap is typically 0.6 to 1.1 eV too narrow, and can close."], "caution": "Some of these results are doubtful; see the notes after them.", "values": {"refractive_index_at_long_wavelengths": 3.55, "electronic_permittivity": 12.6, "refractive_index_at_589_nm": 4.04, "refractive_index_at_589_nm_by_polarisation": {"at 6° from a": 3.84, "along b": 4.25, "nearly perpendicular to the ab plane": 4.07}, "birefringence_at_long_wavelengths": 0.448, "birefringence_at_589_nm": 0.408, "abbe_number": null, "onset_of_direct_absorption_at_1_per_μm_eV": 1.3, "onset_above_band_gap_eV": 0.29, "onset_of_direct_absorption_at_10_per_μm_eV": 1.67, "direct_absorption_at_589_nm_per_μm": 23, "efficiency_of_an_ideal_solar_cell_0.5_μm_thick_by_direct_absorption_percent": 23.4}, "structure": {"cell": {"a": 6.173, "b": 3.582, "c": 6.281, "beta": 104.88}, "sites": [["Cu", "2m", 0.4442, 0, 0.1964], ["Ir", "1a", 0, 0, 0], ["Ir", "1f", 0, 0.5, 0.5], ["S", "2m", 0.193, 0, 0.7156], ["S", "2n", 0.2054, 0.5, 0.2269]], "relaxed_in": "r²SCAN", "starting_structure": "a calculated one from the Alexandria database"}, "ground_state": {"method": "r²SCAN", "program": "dft", "energy_above_hull_meV_per_atom": 87, "magnetic_order": "none"}, "notes_on_the_results": {"notes": ["Every transition is moved up by 0.85 eV, which makes the least direct gap 1.23 eV, as in HSE06. The band gap in HSE06 is 1.01 eV, and without phonons nothing is absorbed between the two.", "The transition across r²SCAN's least direct gap, at the zone-boundary point k = (0.5, 0, −0.5), is weak: its Kane energy 2|p|²/m is 0.08 eV, as a mean over polarisations. The first transition at that point whose mean Kane energy is 1 eV or more lies 0.87 eV higher.", "Some polarisation reaches 1 per μm at 1.25 eV, and at 1.44 eV all of them do, a spread of 0.19 eV. The first polarisation lies at 25° from c and the last at 34° from c, 60° apart.", "Up to 8 eV, the mean ε₂, smoothed by 0.1 eV, has a peak of 12 at 3.2 eV.", "Light of 589 nm lies above the direct gap, so the index there is the real part of a complex one, which we haven't tested and which can change fast with the wavelength. The mean index doesn't rise from 656 nm to 486, where it is 4.22 and 3.79, so it has no Abbe number.", "Sunlight (AM1.5G) offers 47.5 mA/cm² above the band gap of 1.01 eV, of which a film 500 nm thick on a mirror, with no reflection at its front, absorbs 35.6 by direct transitions. With only the radiative loss of a perfect absorber with that gap, a film's efficiency would be 23.4%. That is as uncertain as the absorption near the edge.", "The shift exceeds the gap that it corrects, so the strength of the absorption near the edge is uncertain. If p, d or f levels of Ir form a band edge, spin–orbit coupling mixes them, which can brighten a weak or forbidden transition, though not one that parity forbids, and can shrink the spread between polarisations.", "Spin–orbit coupling, which is left out, widens the least direct gap by 0.06 eV, and may move the onsets by as much."]}, "run_times": {"this_property": ["HSE06 single point with band energies (8 atoms, 120 k-points, bands at 6 k-points): 34 s on 16 vCPUs (Intel Xeon).", "r²SCAN single point with independent-particle optics (8 atoms, 240 k-points, 120-point k-mesh for the optics, 86 bands, k·p interpolation between the k-points): 1.7 min on 4 vCPUs (Intel Xeon).", "r²SCAN single point with independent-particle optics (8 atoms, 240 k-points, 1 k-point for the optics, 21 empty bands): 41 s on 4 vCPUs (Intel Xeon).", "Together these used 19 vCPU-minutes."]}}